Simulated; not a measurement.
{"formula": "Zr4SnGe", "space_group": "P4/mcc", "property": "relaxed structure and formation energy", "method": {"name": "r²SCAN", "program": "dft", "known_error": "On alloys and other crystals with few anions or none in our tests, it missed measured formation enthalpies by 0.05 eV per atom and volumes by 1.5% on average. Its competing phases and elements may have used any of our builds. Put on one zero, their energies agreed within 0.13 meV per atom in nine of ten, but about one magnetic run in fifty ended in another state."}, "notes": ["A learned potential took the relaxation's first steps, and DFT finished it. No distortion of lower symmetry was looked for, except any that an order of spins or orbitals brings, so the crystal may be unstable against one.", "The values with spin–orbit coupling rest on a further run, with no atom moved. All the others leave it out.", "The hull is built from a list of measured and predicted phases of these elements, in the same method. Most of those were relaxed by a learned potential and then loosely by DFT, which in a few left the potential's cell as it was.", "In our tests the cohesive energies of 22 transition metals missed by 0.4 eV per atom on average, and a compound carries its elements' errors in proportion.", "The states at the Fermi level are averaged over about 0.1 eV.", "Our list of phases has no other structure of this formula, so none was compared.", "r²SCAN puts grey tin, the reference for Sn, about 0.1 eV per atom too far below white tin, the metal (against the real difference in Mehl et al., arXiv:2010.07168). So a metal's formation energy can be about 0.1 eV too high for each Sn atom, as our fit to measured intermetallics also finds, with a wide scatter. That changes its energy above the hull only where elemental Sn is a competing phase."], "structure": {"cell": {"a": 6.797, "c": 5.577}, "sites": [["Zr", "8m", 0.1625, 0.3562, 0], ["Sn", "2a", 0, 0, 0.25], ["Ge", "2c", 0.5, 0.5, 0.25]], "relaxed_in": "r²SCAN", "before_relaxation": {"source": "a calculated one from the Alexandria database", "space_group": "P4/mcc", "cell": {"a": 6.801, "c": 5.616}, "sites": [["Zr", "8m", 0.1636, 0.3573, 0], ["Sn", "2a", 0, 0, 0.25], ["Ge", "2c", 0.5, 0.5, 0.25]]}}, "values": {"formation_energy_eV_per_atom": -0.644, "energy_above_hull_meV_per_atom": 56, "cohesive_energy_eV_per_atom": 5.63, "band_gap_eV": 0.0, "states_at_fermi_level_per_eV_per_atom": 0.48, "unenhanced_sommerfeld_coefficient_mJ_per_K2_per_mol_of_atoms": 1.12, "density_g_per_cm3": 7.17, "volume_Å3_per_atom": 21.47, "magnetic_order": "none", "formation_energy_with_spin_orbit_eV_per_atom": -0.646, "band_gap_with_spin_orbit_eV": 0.0, "states_at_fermi_level_with_spin_orbit_per_eV_per_atom": 0.48, "dimensions_of_bonding": 3, "is_polar": false, "nearest_neighbours_Å": {"Ge–Ge": 2.79, "Sn–Sn": 2.79, "Zr–Ge": 2.86}, "neighbours": {"Zr": "2 Ge at 2.86 Å, 11 Zr (1 at 2.95 and 10 at 3.35 to 3.76 Å) and 2 Sn at 3.00 Å", "Sn": "2 Sn at 2.79 Å and 8 Zr at 3.00 Å", "Ge": "2 Ge at 2.79 Å and 8 Zr at 2.86 Å"}, "lowest_mixture_of_other_formulas": [{"formula": "Zr6Sn2Ge", "space_group": "P-62m", "share_of_atoms": 0.75, "formation_energy_eV_per_atom": -0.666, "structure_is_from": "our own calculations"}, {"formula": "Zr2Ge", "space_group": "I4/mcm", "share_of_atoms": 0.25, "formation_energy_eV_per_atom": -0.806, "structure_is_by_analogy": true}], "energy_above_that_mixture_meV_per_atom": 56}, "notes_on_the_results": {"notes": ["The formation energy is relative to ω-Zr (lower in r²SCAN than its usual form), grey Sn and diamond Ge.", "No lower state came from starting with parallel spins."]}, "run_times": {"relaxation_and_ground_state": ["The learned potential PET-MAD, first guess at the structure, which DFT may not use (12 atoms): 17 s on 4 vCPUs (AMD EPYC).", "r²SCAN single point, 5 runs (12 atoms): from 9 s (128 k-points, light settings) to 21 s (350 k-points) on 4 vCPUs (AMD EPYC), summing to 76 s.", "r²SCAN relaxation, 2 runs (12 atoms): 11 s (144 k-points, 5 steps) and 12 s (350 k-points, 4 steps) on 16 vCPUs (AMD EPYC).", "r²SCAN single point with band energies (12 atoms, 160 k-points, bands at 108 k-points): 10 s on 16 vCPUs (AMD EPYC).", "r²SCAN single point with density of states (12 atoms, 108 k-points, 864-point k-mesh for the density of states): 13 s on 16 vCPUs (AMD EPYC).", "r²SCAN+SOC single point with density of states (12 atoms, 108 k-points, 864-point k-mesh for the density of states): 24 s on 16 vCPUs (AMD EPYC).", "Together these used 25 vCPU-minutes."]}}